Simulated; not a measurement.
{"material": "Hf₂Si on β-Ga₂O₃(001)", "family": "contacts to zinc oxide and gallium oxide", "design": {"semiconductor": "beta-Ga2O3", "face": "(001)", "contact": "Hf2Si"}, "name": "Hf₂Si on β-Ga₂O₃(001)", "semiconductor": "beta-Ga2O3", "semiconductor_face": "(001)", "contact": "Hf2Si", "contact_structure": "CuAl₂ type", "contact_space_group": "I4/mcm", "spin": "none, so any magnetic order is left out", "terminating_element": null, "segregated_element": null, "method": "Periodic cells of alternating semiconductor and contact, each with two interfaces and its own orientation of the contact, which takes the strain. The learned potential PET-MAD chose each cell's endings and arrangement. The DFT code then relaxed all but the semiconductor's middle in r²SCAN (PAW, 480 eV). A barrier joins r²SCAN's Fermi level to the bulk's HSE06 band edges through the electrostatic potential in that middle. It and the interface energy are means of the cell's two interfaces. The interface energy is against the bulk semiconductor and the strained contact, whose strain energy is the learned potential's, at the chemical potentials given, which are in the middle of any range that is left free, and against the pure element for any added atoms. That with no reservoir has each cell at the potentials that favour it least, of those that the two crystals allow. A relaxation has settled once its forces are under 0.12 eV/Å and the next step promises under 0.03 eV, or once they are under 0.35 eV/Å and two steps have gained under 0.03 eV.", "check_against_measurements": {"summary": "This method failed its comparison with measurements on such contacts. Against published electron barriers of 28 contacts on ZnO and β-Ga₂O₃, it was 0.57 eV off (root mean square), and 0.28 eV too low on average. The difference between two contacts was 0.75 eV off, which is worse than the 0.25 eV of predicting none, as it makes barriers vary with the metal far more than measured ones do. Compounds and interface energies are unchecked. That comparison came before the search was made to favour stoichiometric faces, and a rerun of most of its cases was still worse than predicting none. The calculated gaps of ZnO and β-Ga₂O₃ are only 2.50 and 4.19 eV, against a measured 3.35 (as quoted in Allen's thesis, University of Canterbury, 2008) and 4.88 (as quoted by Mock et al., Physical Review B 96, 245205, 2017), so hole barriers are probably too low. So these values are this method's, and aren't known to be a real contact's.", "properties": {}}, "notes": ["every interface is clean and at 0 K; the search lets the outer 3 to 4 Å of each crystal mix, which for a reactive metal can take up most or all of the contact, as that may be only 11 Å thick", "the search is short and can miss the lowest arrangement, and the barriers have no image lowering or band bending", "the k-mesh is shifted to leave out the zone's centre, so states at a band's very edge aren't sampled; a negative barrier means that the Fermi level lies in the band, and its size is rough", "in choosing the cells, any more or less O than a stoichiometric face has was priced at whichever end of the semiconductor's range of chemical potentials favours it least"], "caution": "Some of these results are doubtful; see the notes after them.", "electron_barrier_eV": -0.12, "hole_barrier_eV": 4.31, "hse06_band_gap_eV": 4.19, "interface_energy_J_per_m2": -1.91, "interface_energy_with_no_reservoir_J_per_m2": 0.47, "values_are": "means over the cells", "cells_without_a_result": 0, "barrier_standard_error_eV": 0.19, "barrier_standard_error_is": "from the 0.27 eV by which such a contact's cells usually scatter", "chemical_potentials_against_the_elements_eV": {"Ga": -2.61, "O": -1.74, "Hf": -0.59, "Si": -1.18}, "cells": [{"contact_face": "(101)", "contact_strains_percent": [-3.4, -6.2], "area_angstrom2": 74.5, "formula": "Ga64Hf39O107Si18", "electron_barrier_eV": -0.15, "hole_barrier_eV": 4.33, "interface_energy_J_per_m2": -2.04, "rough_electron_barriers_at_the_semiconductors_upper_and_lower_faces_from_the_field_in_its_middle_eV": [-0.21, -0.08], "k_mesh": [4, 2, 1], "largest_force_eV_per_angstrom": 0.1, "relaxation_settled": true, "thickest_mixed_layer_angstrom": 0.9, "contact_atoms": 57, "contact_atoms_over_3.6_angstrom_from_the_semiconductors": 32, "structure_from_the_learned_potential": {"lattice_angstrom": [[-1.519, 6.128, 0.0], [-12.153, 0.0, 0.0], [-4.198, 1.676, 38.238]], "species": ["Hf", "Hf", "Hf", "Si", "Si", "Hf", "Si", "Hf", "Hf", "Si", "Si", "Hf", "Si", "Hf", "O", "O", "Hf", "Hf", "Hf", "Hf", "O", "O", "O", "O", "O", "O", "O", "Ga", "Ga", "Ga", "Ga", "O", "O", "O", "O", "Ga", "Ga", "Ga", "Ga", "O", "O", "O", "O", "O", "O", "O", "O", "Ga", "Ga", "Ga", "Ga", "O", "O", "O", "O", "Ga", "Ga", "Ga", "Ga", "O", "O", "O", "O", "O", "O", "O", "O", "Ga", "Ga", "Ga", "Ga", "O", "O", "O", "O", "Ga", "Ga", "Ga", "Ga", "O", "O", "O", "O", "O", "O", "O", "O", "Ga", "Ga", "Ga", "Ga", "O", "O", "O", "O", "Ga", "Ga", "Ga", "Ga", "O", "O", "O", "O", "O", "O", "O", "O", "Ga", "Ga", "Ga", "Ga", "O", "O", "O", "O", "Ga", "Ga", "Ga", "Ga", "O", "O", "O", "O", "O", "O", "O", "O", "Ga", "Ga", "Ga", "Ga", "O", "O", "O", "O", "Ga", "Ga", "Ga", "Ga", "O", "O", "O", "O", "O", "O", "O", "O", "Ga", "Ga", "Ga", "Ga", "O", "O", "O", "O", "Ga", "Ga", "Ga", "Ga", "O", "O", "O", "O", "O", "O", "O", "O", "Ga", "Ga", "Ga", "Ga", "O", "O", "O", "Ga", "O", "Ga", "Ga", "Ga", "O", "O", "O", "O", "O", "O", "O", "Hf", "O", "Hf", "Hf", "O", "O", "Hf", "Hf", "Hf", "Hf", "Si", "Si", "Hf", "Si", "Hf", "Hf", "Hf", "Hf", "Si", "Si", "Si", "Hf", "Hf", "Hf", "Hf", "Hf", "Hf", "Si", "Si", "Si", "Hf", "Hf", "Hf", "Hf", "Hf", "Hf", "Si", "Si", "Si", "Hf", "Hf", "Hf"], "cartesian_positions_angstrom": [[-3.619, 1.209, -15.893], [-12.755, 5.231, -15.821], [-8.139, 3.176, -15.684], [-1.043, 0.813, -15.47], [-10.138, 4.829, -15.447], [-3.478, 4.391, -15.213], [-5.622, 2.811, -15.089], [-6.468, 0.304, -15.11], [-11.072, 2.399, -14.895], [-9.015, 0.827, -14.506], [-2.652, 0.313, -13.59], [-1.499, 2.765, -13.532], [-11.688, 4.814, -13.488], [-6.079, 4.594, -13.12], [-6.026, 0.052, -13.045], [-11.764, 1.666, -12.819], [-4.726, 1.611, -12.725], [-9.273, 4.936, -12.602], [-1.896, 5.877, -12.409], [-9.802, 1.306, -12.038], [-7.674, 3.787, -11.908], [-4.868, 3.479, -11.855], [-1.713, 3.872, -11.807], [-8.151, 0.2, -11.138], [-4.598, 0.313, -10.862], [-10.893, 0.154, -10.77], [-1.447, 0.119, -10.697], [-10.732, 3.595, -10.491], [-7.709, 3.256, -10.139], [-4.646, 3.296, -10.028], [-1.562, 3.369, -10.037], [-9.24, 2.205, -10.054], [-12.146, 2.462, -9.891], [-3.084, 2.346, -9.879], [-6.196, 2.27, -9.877], [-3.038, 0.428, -9.672], [-5.97, 0.437, -9.472], [-12.203, 0.58, -9.396], [-9.155, 0.39, -9.371], [-7.687, 4.696, -8.98], [-4.632, 4.728, -8.901], [-10.673, 4.679, -8.872], [-1.556, 4.724, -8.786], [-7.577, 0.596, -8.203], [-1.562, 0.651, -8.12], [-4.568, 0.606, -8.128], [-10.652, 0.625, -8.111], [-9.129, 4.807, -7.447], [-12.176, 4.824, -7.406], [-3.024, 4.892, -7.393], [-6.057, 4.865, -7.391], [-9.096, 2.892, -7.268], [-6.074, 2.939, -7.201], [-3.062, 2.966, -7.156], [-12.175, 2.927, -7.138], [-7.582, 1.936, -6.82], [-4.557, 1.957, -6.796], [-10.638, 1.982, -6.797], [-1.552, 1.968, -6.78], [-1.516, 5.234, -6.259], [-10.626, 5.172, -6.3], [-7.607, 5.165, -6.313], [-4.554, 5.215, -6.279], [-10.624, 1.495, -5.055], [-7.592, 1.48, -5.07], [-4.565, 1.471, -5.054], [-1.531, 1.476, -5.041], [-1.519, 4.751, -4.484], [-10.634, 4.751, -4.484], [-7.596, 4.751, -4.484], [-4.557, 4.751, -4.484], [-12.153, 3.757, -4.196], [-9.115, 3.757, -4.196], [-6.076, 3.757, -4.196], [-3.038, 3.757, -4.196], [-12.153, 1.848, -3.866], [-9.115, 1.848, -3.866], [-6.076, 1.848, -3.866], [-3.038, 1.848, -3.866], [-1.519, 6.085, -3.178], [-10.634, 6.085, -3.178], [-7.596, 6.085, -3.178], [-4.557, 6.085, -3.178], [-10.634, 2.013, -2.462], [-7.596, 2.013, -2.462], [-4.557, 2.013, -2.462], [-1.519, 2.013, -2.462], [-10.634, 0.123, -1.775], [-7.596, 0.123, -1.775], [-4.557, 0.123, -1.775], [-1.519, 0.123, -1.775], [-12.153, 4.341, -1.445], [-9.115, 4.341, -1.445], [-6.076, 4.341, -1.445], [-3.038, 4.341, -1.445], [-10.634, 3.348, -1.156], [-7.596, 3.348, -1.156], [-4.557, 3.348, -1.156], [-1.519, 3.348, -1.156], [-12.153, 0.476, -0.616], [-9.115, 0.476, -0.616], [-6.076, 0.476, -0.616], [-3.038, 0.476, -0.616], [-10.634, 2.88, 0.616], [-7.596, 2.88, 0.616], [-4.557, 2.88, 0.616], [-1.519, 2.88, 0.616], [-12.153, 0.008, 1.156], [-9.115, 0.008, 1.156], [-6.076, 0.008, 1.156], [-3.038, 0.008, 1.156], [-12.153, 5.143, 1.445], [-9.115, 5.143, 1.445], [-6.076, 5.143, 1.445], [-3.038, 5.143, 1.445], [-12.153, 3.233, 1.775], [-9.115, 3.233, 1.775], [-6.076, 3.233, 1.775], [-3.038, 3.233, 1.775], [-12.153, 1.343, 2.462], [-9.115, 1.343, 2.462], [-6.076, 1.343, 2.462], [-3.038, 1.343, 2.462], [-10.634, 3.399, 3.178], [-7.596, 3.399, 3.178], [-4.557, 3.399, 3.178], [-1.519, 3.399, 3.178], [-10.634, 1.509, 3.866], [-7.596, 1.509, 3.866], [-4.557, 1.509, 3.866], [-1.519, 1.509, 3.866], [-12.153, 5.727, 4.196], [-9.115, 5.727, 4.196], [-6.076, 5.727, 4.196], [-3.038, 5.727, 4.196], [-10.634, 4.734, 4.484], [-7.596, 4.734, 4.484], [-4.557, 4.734, 4.484], [-1.519, 4.734, 4.484], [-12.154, 1.867, 5.041], [-9.116, 1.891, 5.062], [-6.081, 1.887, 5.05], [-3.034, 1.878, 5.066], [-10.624, 4.325, 6.308], [-7.62, 4.324, 6.329], [-4.522, 4.283, 6.294], [-1.533, 4.361, 6.309], [-12.195, 1.306, 6.742], [-9.117, 1.385, 6.783], [-6.056, 1.395, 6.78], [-3.045, 1.42, 6.814], [-4.556, 0.411, 7.15], [-1.559, 0.415, 7.248], [-10.635, 0.45, 7.236], [-7.588, 0.484, 7.25], [-6.038, 4.651, 7.365], [-12.172, 4.649, 7.43], [-9.13, 4.701, 7.469], [-3.031, 4.634, 7.488], [-12.237, 2.699, 7.999], [-6.057, 2.785, 8.066], [-3.043, 2.724, 8.174], [-9.124, 2.668, 8.238], [-10.618, 4.751, 8.855], [-4.585, 4.8, 8.929], [-1.522, 4.774, 8.952], [-7.781, 4.778, 9.004], [-10.78, 2.696, 9.205], [-7.48, 2.878, 9.331], [-1.558, 2.855, 9.526], [-4.582, 2.934, 9.604], [-4.686, 1.015, 9.791], [-10.64, 0.965, 10.026], [-7.609, 1.108, 10.06], [-10.606, 6.144, 10.106], [-1.488, 0.928, 10.168], [-4.651, 6.174, 10.18], [-7.638, 6.128, 10.321], [-1.492, 5.988, 10.422], [-12.052, 3.119, 10.493], [-6.196, 3.33, 10.672], [-3.054, 3.118, 10.768], [-10.439, 5.556, 11.838], [-3.444, 0.215, 12.006], [-13.237, 5.184, 12.049], [-7.585, 5.521, 12.114], [-11.52, 3.847, 12.244], [-9.124, 3.279, 12.347], [-2.937, 2.106, 12.534], [-6.967, 3.482, 12.554], [-1.048, 2.718, 12.936], [-4.96, 2.453, 12.924], [-9.248, 5.47, 13.586], [-4.823, 0.2, 13.853], [-1.686, 4.621, 14.038], [-9.494, 2.282, 14.142], [-3.779, 6.125, 14.572], [-6.966, 1.719, 14.608], [-12.41, 1.758, 14.678], [-11.243, 4.195, 14.799], [-4.745, 3.568, 14.729], [-12.008, 6.207, 16.304], [-7.476, 4.077, 15.974], [-2.859, 2.077, 16.22], [-12.912, 3.676, 16.571], [-8.332, 1.564, 16.548], [-5.334, 5.657, 16.442], [-10.308, 3.302, 17.061], [-5.744, 1.28, 16.905], [-2.741, 5.41, 16.974], [-12.423, 1.556, 18.296], [-9.396, 5.656, 18.302], [-4.82, 3.592, 18.224], [-2.25, 3.296, 18.65], [-9.846, 1.234, 18.761], [-6.813, 5.305, 18.573], [-12.284, 4.852, 19.036], [-7.728, 2.819, 18.938], [-3.193, 0.774, 18.962], [-2.8, 5.365, 20.396], [-10.372, 3.34, 20.455], [-5.828, 1.291, 20.337], [-3.715, 2.875, 20.725], [-11.3, 0.786, 20.742], [-8.247, 4.911, 20.611], [-1.131, 2.537, 21.039], [-8.726, 0.448, 21.19], [-5.701, 4.593, 21.071]]}, "structure_relaxed_in_r2scan": {"lattice_angstrom": [[-1.519, 6.128, 0.0], [-12.153, 0.0, 0.0], [-4.179, 1.695, 38.141]], "species": ["Hf", "Hf", "Hf", "Si", "Si", "Hf", "Si", "Hf", "Hf", "Si", "Si", "Hf", "Si", "Hf", "O", "O", "Hf", "Hf", "Hf", "Hf", "O", "O", "O", "O", "O", "O", "O", "Ga", "Ga", "Ga", "Ga", "O", "O", "O", "O", "Ga", "Ga", "Ga", "Ga", "O", "O", "O", "O", "O", "O", "O", "O", "Ga", "Ga", "Ga", "Ga", "O", "O", "O", "O", "Ga", "Ga", "Ga", "Ga", "O", "O", "O", "O", "O", "O", "O", "O", "Ga", "Ga", "Ga", "Ga", "O", "O", "O", "O", "Ga", "Ga", "Ga", "Ga", "O", "O", "O", "O", "O", "O", "O", "O", "Ga", "Ga", "Ga", "Ga", "O", "O", "O", "O", "Ga", "Ga", "Ga", "Ga", "O", "O", "O", "O", "O", "O", "O", "O", "Ga", "Ga", "Ga", "Ga", "O", "O", "O", "O", "Ga", "Ga", "Ga", "Ga", "O", "O", "O", "O", "O", "O", "O", "O", "Ga", "Ga", "Ga", "Ga", "O", "O", "O", "O", "Ga", "Ga", "Ga", "Ga", "O", "O", "O", "O", "O", "O", "O", "O", "Ga", "Ga", "Ga", "Ga", "O", "O", "O", "O", "Ga", "Ga", "Ga", "Ga", "O", "O", "O", "O", "O", "O", "O", "O", "Ga", "Ga", "Ga", "Ga", "O", "O", "O", "Ga", "O", "Ga", "Ga", "Ga", "O", "O", "O", "O", "O", "O", "O", "Hf", "O", "Hf", "Hf", "O", "O", "Hf", "Hf", "Hf", "Hf", "Si", "Si", "Hf", "Si", "Hf", "Hf", "Hf", "Hf", "Si", "Si", "Si", "Hf", "Hf", "Hf", "Hf", "Hf", "Hf", "Si", "Si", "Si", "Hf", "Hf", "Hf", "Hf", "Hf", "Hf", "Si", "Si", "Si", "Hf", "Hf", "Hf"], "cartesian_positions_angstrom": [[-3.579, 1.167, -15.863], [-12.709, 5.254, -15.79], [-8.117, 3.188, -15.639], [-1.01, 0.814, -15.444], [-10.11, 4.84, -15.463], [-3.42, 4.394, -15.147], [-5.583, 2.816, -15.174], [-6.434, 0.294, -15.09], [-11.038, 2.412, -14.874], [-8.995, 0.831, -14.531], [-2.614, 0.32, -13.516], [-1.436, 2.764, -13.461], [-11.631, 4.831, -13.448], [-6.032, 4.611, -13.172], [-5.985, 0.054, -13.04], [-11.712, 1.697, -12.778], [-4.724, 1.646, -12.834], [-9.186, 4.933, -12.589], [-1.858, 5.889, -12.436], [-9.772, 1.199, -12.091], [-7.606, 3.815, -11.886], [-4.86, 3.468, -11.861], [-1.76, 3.878, -11.775], [-8.082, 0.198, -11.109], [-4.601, 0.342, -10.81], [-10.843, 0.127, -10.67], [-1.409, 0.129, -10.664], [-10.702, 3.573, -10.475], [-7.708, 3.26, -10.146], [-4.637, 3.285, -10.052], [-1.56, 3.374, -10.024], [-9.231, 2.206, -10.052], [-12.142, 2.476, -9.845], [-3.076, 2.351, -9.8], [-6.194, 2.304, -9.787], [-3.026, 0.423, -9.733], [-5.975, 0.451, -9.484], [-12.195, 0.59, -9.394], [-9.178, 0.382, -9.412], [-7.679, 4.698, -8.938], [-4.62, 4.725, -8.885], [-10.671, 4.686, -8.816], [-1.556, 4.708, -8.74], [-7.6, 0.604, -8.175], [-1.543, 0.649, -8.082], [-4.604, 0.601, -8.08], [-10.656, 0.631, -8.07], [-9.14, 4.831, -7.456], [-12.176, 4.84, -7.409], [-3.035, 4.9, -7.404], [-6.071, 4.877, -7.41], [-9.104, 2.915, -7.189], [-6.08, 2.96, -7.116], [-3.067, 2.977, -7.076], [-12.176, 2.948, -7.058], [-7.587, 1.94, -6.829], [-4.565, 1.956, -6.798], [-10.643, 1.985, -6.793], [-1.554, 1.973, -6.781], [-1.522, 5.241, -6.234], [-10.63, 5.194, -6.265], [-7.619, 5.172, -6.286], [-4.563, 5.22, -6.262], [-10.626, 1.508, -5.026], [-7.594, 1.499, -5.047], [-4.564, 1.487, -5.026], [-1.528, 1.492, -5.016], [-1.519, 4.751, -4.484], [-10.634, 4.751, -4.484], [-7.596, 4.751, -4.484], [-4.557, 4.751, -4.484], [-12.153, 3.757, -4.196], [-9.115, 3.757, -4.196], [-6.076, 3.757, -4.196], [-3.038, 3.757, -4.196], [-12.153, 1.848, -3.866], [-9.115, 1.848, -3.866], [-6.076, 1.848, -3.866], [-3.038, 1.848, -3.866], [-1.519, 6.085, -3.178], [-10.634, 6.085, -3.178], [-7.596, 6.085, -3.178], [-4.557, 6.085, -3.178], [-10.634, 2.013, -2.462], [-7.596, 2.013, -2.462], [-4.557, 2.013, -2.462], [-1.519, 2.013, -2.462], [-10.634, 0.123, -1.775], [-7.596, 0.123, -1.775], [-4.557, 0.123, -1.775], [-1.519, 0.123, -1.775], [-12.153, 4.341, -1.445], [-9.115, 4.341, -1.445], [-6.076, 4.341, -1.445], [-3.038, 4.341, -1.445], [-10.634, 3.348, -1.156], [-7.596, 3.348, -1.156], [-4.557, 3.348, -1.156], [-1.519, 3.348, -1.156], [-12.153, 0.476, -0.616], [-9.115, 0.476, -0.616], [-6.076, 0.476, -0.616], [-3.038, 0.476, -0.616], [-10.634, 2.88, 0.616], [-7.596, 2.88, 0.616], [-4.557, 2.88, 0.616], [-1.519, 2.88, 0.616], [-12.153, 0.008, 1.156], [-9.115, 0.008, 1.156], [-6.076, 0.008, 1.156], [-3.038, 0.008, 1.156], [-12.153, 5.143, 1.445], [-9.115, 5.143, 1.445], [-6.076, 5.143, 1.445], [-3.038, 5.143, 1.445], [-12.153, 3.233, 1.775], [-9.115, 3.233, 1.775], [-6.076, 3.233, 1.775], [-3.038, 3.233, 1.775], [-12.153, 1.343, 2.462], [-9.115, 1.343, 2.462], [-6.076, 1.343, 2.462], [-3.038, 1.343, 2.462], [-10.634, 3.399, 3.178], [-7.596, 3.399, 3.178], [-4.557, 3.399, 3.178], [-1.519, 3.399, 3.178], [-10.634, 1.509, 3.866], [-7.596, 1.509, 3.866], [-4.557, 1.509, 3.866], [-1.519, 1.509, 3.866], [-12.153, 5.727, 4.196], [-9.115, 5.727, 4.196], [-6.076, 5.727, 4.196], [-3.038, 5.727, 4.196], [-10.634, 4.734, 4.484], [-7.596, 4.734, 4.484], [-4.557, 4.734, 4.484], [-1.519, 4.734, 4.484], [-12.157, 1.855, 5.013], [-9.118, 1.873, 5.028], [-6.079, 1.872, 5.021], [-3.032, 1.864, 5.037], [-10.628, 4.31, 6.285], [-7.622, 4.312, 6.297], [-4.536, 4.279, 6.277], [-1.533, 4.337, 6.286], [-12.192, 1.313, 6.744], [-9.124, 1.391, 6.779], [-6.06, 1.4, 6.782], [-3.044, 1.42, 6.815], [-4.555, 0.405, 7.078], [-1.556, 0.398, 7.182], [-10.639, 0.424, 7.153], [-7.594, 0.465, 7.165], [-6.053, 4.65, 7.388], [-12.175, 4.636, 7.445], [-9.134, 4.694, 7.468], [-3.035, 4.619, 7.493], [-12.215, 2.693, 7.986], [-6.074, 2.777, 8.046], [-3.036, 2.723, 8.151], [-9.132, 2.68, 8.198], [-10.62, 4.763, 8.848], [-4.587, 4.794, 8.906], [-1.527, 4.764, 8.92], [-7.736, 4.792, 8.935], [-10.772, 2.692, 9.223], [-7.491, 2.87, 9.326], [-1.57, 2.841, 9.551], [-4.599, 2.931, 9.64], [-4.698, 1.013, 9.745], [-10.643, 0.934, 9.969], [-7.606, 1.088, 10.015], [-10.602, 6.133, 10.161], [-1.502, 0.906, 10.137], [-4.674, 6.164, 10.19], [-7.639, 6.119, 10.322], [-1.498, 5.986, 10.41], [-12.061, 3.103, 10.481], [-6.221, 3.342, 10.645], [-3.06, 3.085, 10.756], [-10.425, 5.555, 11.888], [-3.526, 0.186, 11.985], [-13.246, 5.178, 12.019], [-7.633, 5.515, 12.126], [-11.504, 3.846, 12.246], [-9.152, 3.159, 12.277], [-2.956, 2.074, 12.573], [-7.031, 3.509, 12.542], [-1.068, 2.718, 12.905], [-4.972, 2.519, 12.862], [-9.299, 5.537, 13.737], [-4.88, 0.193, 13.832], [-1.712, 4.594, 14.002], [-9.501, 2.219, 14.068], [-3.804, 6.118, 14.505], [-6.955, 1.806, 14.597], [-12.418, 1.749, 14.654], [-11.241, 4.166, 14.783], [-4.747, 3.586, 14.692], [-11.991, 6.237, 16.245], [-7.459, 4.12, 15.966], [-2.836, 2.112, 16.148], [-12.858, 3.688, 16.53], [-8.308, 1.576, 16.525], [-5.296, 5.688, 16.435], [-10.253, 3.308, 17.003], [-5.725, 1.279, 16.853], [-2.692, 5.425, 16.904], [-12.388, 1.58, 18.244], [-9.368, 5.639, 18.278], [-4.796, 3.614, 18.174], [-2.225, 3.305, 18.579], [-9.806, 1.242, 18.692], [-6.777, 5.32, 18.525], [-12.257, 4.883, 18.964], [-7.705, 2.835, 18.921], [-3.16, 0.796, 18.908], [-2.768, 5.384, 20.314], [-10.342, 3.372, 20.361], [-5.78, 1.298, 20.283], [-3.682, 2.908, 20.665], [-11.262, 0.826, 20.681], [-8.218, 4.922, 20.612], [-1.099, 2.575, 20.955], [-8.677, 0.488, 21.076], [-5.662, 4.605, 21.025]]}}, {"contact_face": "(101)", "contact_strains_percent": [-3.4, -6.2], "area_angstrom2": 74.5, "formula": "Ga64Hf37O107Si15", "electron_barrier_eV": -0.1, "hole_barrier_eV": 4.29, "interface_energy_J_per_m2": -1.77, "k_mesh": [4, 2, 1], "largest_force_eV_per_angstrom": 0.108, "relaxation_settled": true, "thickest_mixed_layer_angstrom": 1.6, "contact_atoms": 52, "contact_atoms_over_3.6_angstrom_from_the_semiconductors": 28, "structure_from_the_learned_potential": {"lattice_angstrom": [[-1.519, 6.128, 0.0], [-12.153, 0.0, 0.0], [2.793, -1.395, 37.125]], "species": ["Hf", "Hf", "Si", "Si", "Si", "Hf", "Hf", "Hf", "Hf", "O", "O", "Hf", "Hf", "Hf", "O", "O", "O", "O", "O", "O", "O", "O", "Ga", "O", "Ga", "Ga", "Ga", "O", "O", "O", "Ga", "Ga", "Ga", "Ga", "O", "O", "O", "O", "O", "O", "O", "O", "Ga", "Ga", "Ga", "Ga", "O", "O", "O", "O", "Ga", "Ga", "Ga", "Ga", "O", "O", "O", "O", "O", "O", "O", "O", "Ga", "Ga", "Ga", "Ga", "O", "O", "O", "O", "Ga", "Ga", "Ga", "Ga", "O", "O", "O", "O", "O", "O", "O", "O", "Ga", "Ga", "Ga", "Ga", "O", "O", "O", "O", "Ga", "Ga", "Ga", "Ga", "O", "O", "O", "O", "O", "O", "O", "O", "Ga", "Ga", "Ga", "Ga", "O", "O", "O", "O", "Ga", "Ga", "Ga", "Ga", "O", "O", "O", "O", "O", "O", "O", "O", "Ga", "Ga", "Ga", "Ga", "O", "O", "O", "O", "Ga", "Ga", "Ga", "Ga", "O", "O", "O", "O", "O", "O", "O", "O", "Ga", "Ga", "Ga", "Ga", "O", "O", "O", "O", "Ga", "Ga", "Ga", "Ga", "O", "O", "O", "O", "O", "O", "O", "O", "Ga", "Ga", "Ga", "Ga", "Ga", "O", "O", "Ga", "O", "O", "Ga", "Ga", "O", "O", "O", "O", "O", "O", "O", "Hf", "Hf", "O", "Hf", "Hf", "Hf", "O", "Hf", "Hf", "Hf", "Si", "Si", "Si", "Hf", "Hf", "Hf", "Hf", "Hf", "Si", "Si", "Si", "Hf", "Hf", "Hf", "Hf", "Hf", "Hf", "Si", "Si", "Si", "Hf", "Hf", "Hf", "Hf", "Hf", "Hf", "Si", "Si", "Si", "Hf", "Hf", "Hf"], "cartesian_positions_angstrom": [[-7.815, 1.748, -14.69], [-4.846, 6.07, -14.628], [-2.252, 2.413, -14.65], [-6.823, 4.271, -14.542], [-9.831, -0.038, -14.405], [-0.328, 0.59, -14.287], [-4.794, 2.656, -13.888], [-9.357, 4.357, -13.782], [-12.388, 3.698, -13.516], [-4.286, 0.87, -13.044], [-12.103, 1.682, -12.639], [-2.989, 4.946, -12.307], [-10.169, 1.49, -12.272], [-5.962, 0.025, -12.171], [-10.594, 3.631, -12.132], [-4.462, 3.655, -11.981], [-7.893, 4.222, -11.924], [-1.352, 3.937, -11.762], [-10.506, 0.166, -10.773], [-7.484, 0.284, -10.758], [-1.526, 0.011, -10.726], [-4.69, 0.075, -10.592], [-7.64, 3.47, -10.256], [-9.167, 2.363, -10.254], [-10.666, 3.516, -10.228], [-4.566, 3.274, -10.126], [-1.47, 3.22, -10.036], [-6.15, 2.41, -10.016], [-3.03, 2.278, -9.942], [-12.051, 2.323, -9.908], [-12.094, 0.401, -9.562], [-3.063, 0.388, -9.557], [-9.044, 0.478, -9.522], [-6.107, 0.52, -9.332], [-10.591, 4.732, -8.901], [-4.563, 4.655, -8.883], [-1.474, 4.664, -8.869], [-7.656, 4.671, -8.824], [-1.503, 0.606, -8.175], [-10.606, 0.604, -8.162], [-7.624, 0.659, -8.114], [-4.561, 0.627, -8.09], [-3.031, 4.857, -7.42], [-6.079, 4.834, -7.415], [-12.16, 4.853, -7.402], [-9.113, 4.82, -7.409], [-9.138, 2.903, -7.248], [-3.02, 2.934, -7.192], [-6.068, 2.918, -7.196], [-12.159, 2.93, -7.186], [-1.514, 1.924, -6.814], [-10.651, 1.932, -6.819], [-4.537, 1.973, -6.775], [-7.608, 1.994, -6.779], [-1.52, 5.217, -6.282], [-10.63, 5.18, -6.296], [-7.601, 5.177, -6.284], [-4.555, 5.184, -6.294], [-10.632, 1.485, -5.062], [-7.599, 1.486, -5.05], [-4.557, 1.478, -5.041], [-1.521, 1.477, -5.057], [-1.519, 4.751, -4.484], [-10.634, 4.751, -4.484], [-7.596, 4.751, -4.484], [-4.557, 4.751, -4.484], [-12.153, 3.757, -4.196], [-9.115, 3.757, -4.196], [-6.076, 3.757, -4.196], [-3.038, 3.757, -4.196], [-12.153, 1.848, -3.866], [-9.115, 1.848, -3.866], [-6.076, 1.848, -3.866], [-3.038, 1.848, -3.866], [-1.519, 6.085, -3.178], [-10.634, 6.085, -3.178], [-7.596, 6.085, -3.178], [-4.557, 6.085, -3.178], [-10.634, 2.013, -2.462], [-7.596, 2.013, -2.462], [-4.557, 2.013, -2.462], [-1.519, 2.013, -2.462], [-10.634, 0.123, -1.775], [-7.596, 0.123, -1.775], [-4.557, 0.123, -1.775], [-1.519, 0.123, -1.775], [-12.153, 4.341, -1.445], [-9.115, 4.341, -1.445], [-6.076, 4.341, -1.445], [-3.038, 4.341, -1.445], [-10.634, 3.348, -1.156], [-7.596, 3.348, -1.156], [-4.557, 3.348, -1.156], [-1.519, 3.348, -1.156], [-12.153, 0.476, -0.616], [-9.115, 0.476, -0.616], [-6.076, 0.476, -0.616], [-3.038, 0.476, -0.616], [-10.634, 2.88, 0.616], [-7.596, 2.88, 0.616], [-4.557, 2.88, 0.616], [-1.519, 2.88, 0.616], [-12.153, 0.008, 1.156], [-9.115, 0.008, 1.156], [-6.076, 0.008, 1.156], [-3.038, 0.008, 1.156], [-12.153, 5.143, 1.445], [-9.115, 5.143, 1.445], [-6.076, 5.143, 1.445], [-3.038, 5.143, 1.445], [-12.153, 3.233, 1.775], [-9.115, 3.233, 1.775], [-6.076, 3.233, 1.775], [-3.038, 3.233, 1.775], [-12.153, 1.343, 2.462], [-9.115, 1.343, 2.462], [-6.076, 1.343, 2.462], [-3.038, 1.343, 2.462], [-10.634, 3.399, 3.178], [-7.596, 3.399, 3.178], [-4.557, 3.399, 3.178], [-1.519, 3.399, 3.178], [-10.634, 1.509, 3.866], [-7.596, 1.509, 3.866], [-4.557, 1.509, 3.866], [-1.519, 1.509, 3.866], [-12.153, 5.727, 4.196], [-9.115, 5.727, 4.196], [-6.076, 5.727, 4.196], [-3.038, 5.727, 4.196], [-10.634, 4.734, 4.484], [-7.596, 4.734, 4.484], [-4.557, 4.734, 4.484], [-1.519, 4.734, 4.484], [-12.155, 1.864, 5.069], [-9.115, 1.857, 5.07], [-6.075, 1.896, 5.045], [-3.035, 1.878, 5.058], [-10.652, 4.324, 6.305], [-7.604, 4.265, 6.276], [-4.556, 4.269, 6.285], [-1.498, 4.313, 6.301], [-6.066, 1.436, 6.78], [-9.102, 1.366, 6.811], [-3.035, 1.42, 6.804], [-12.168, 1.391, 6.813], [-4.563, 0.429, 7.175], [-7.558, 0.424, 7.197], [-1.534, 0.417, 7.23], [-10.64, 0.454, 7.27], [-6.085, 4.628, 7.377], [-9.126, 4.633, 7.397], [-3.023, 4.615, 7.403], [-12.149, 4.661, 7.469], [-9.123, 2.743, 8.118], [-3.027, 2.75, 8.144], [-12.152, 2.721, 8.166], [-6.101, 2.735, 8.167], [-7.585, 4.774, 8.835], [-4.585, 4.825, 8.85], [-1.481, 4.789, 8.911], [-10.626, 4.796, 8.935], [-10.614, 2.839, 9.395], [-4.547, 2.959, 9.463], [-7.67, 2.915, 9.543], [-1.425, 2.957, 9.648], [-6.186, 0.186, 9.799], [-4.584, 1.09, 9.844], [-7.779, 1.041, 9.875], [-3.025, 0.164, 9.965], [-1.444, 1.053, 10.023], [-10.562, 0.98, 10.171], [-13.61, 6.128, 10.201], [-10.633, 5.984, 10.412], [-3.057, 3.246, 10.709], [-9.164, 3.275, 10.767], [-11.968, 3.146, 10.808], [-6.081, 3.101, 10.821], [-7.808, 5.981, 11.629], [-4.683, 5.672, 11.748], [-1.46, 5.248, 11.827], [-6.462, 4.588, 12.199], [-10.529, 3.25, 12.257], [-10.744, 5.288, 12.245], [-3.224, 4.353, 12.352], [-5.87, 1.596, 12.736], [-12.726, 5.165, 13.74], [-1.204, 0.054, 13.864], [-3.268, 0.711, 13.978], [-7.903, 2.943, 14.227], [-9.575, 5.806, 14.171], [-10.056, 1.415, 14.258], [-2.473, 3.226, 14.5], [-7.003, 5.483, 14.585], [-12.539, 1.767, 14.657], [-5.072, 3.634, 14.819], [-2.921, 5.472, 16.052], [-5.961, 1.385, 16.189], [-10.466, 3.56, 15.964], [-0.926, 3.79, 16.379], [-5.482, 5.785, 16.483], [-8.545, 1.662, 16.426], [-3.016, 2.154, 16.869], [-7.592, 4.196, 16.923], [-10.652, 0.158, 16.685], [-0.387, 1.692, 18.144], [-4.948, 3.689, 18.243], [-9.496, 5.769, 18.191], [-11.602, 4.213, 18.44], [-2.48, 0.078, 18.53], [-7.054, 2.101, 18.632], [-2.02, 4.501, 18.874], [-5.066, 0.376, 18.972], [-9.647, 2.468, 18.78], [-10.557, 0.179, 20.132], [-2.977, 2.203, 20.209], [-7.517, 4.185, 20.294], [-10.087, 4.5, 20.53], [-1.004, 0.498, 20.646], [-5.568, 2.441, 20.737], [-12.228, 3.033, 20.94], [-4.64, 4.988, 20.949], [-7.704, 0.88, 21.103]]}, "structure_relaxed_in_r2scan": {"lattice_angstrom": [[-1.519, 6.128, 0.0], [-12.153, 0.0, 0.0], [2.793, -1.436, 37.047]], "species": ["Hf", "Hf", "Si", "Si", "Si", "Hf", "Hf", "Hf", "Hf", "O", "O", "Hf", "Hf", "Hf", "O", "O", "O", "O", "O", "O", "O", "O", "Ga", "O", "Ga", "Ga", "Ga", "O", "O", "O", "Ga", "Ga", "Ga", "Ga", "O", "O", "O", "O", "O", "O", "O", "O", "Ga", "Ga", "Ga", "Ga", "O", "O", "O", "O", "Ga", "Ga", "Ga", "Ga", "O", "O", "O", "O", "O", "O", "O", "O", "Ga", "Ga", "Ga", "Ga", "O", "O", "O", "O", "Ga", "Ga", "Ga", "Ga", "O", "O", "O", "O", "O", "O", "O", "O", "Ga", "Ga", "Ga", "Ga", "O", "O", "O", "O", "Ga", "Ga", "Ga", "Ga", "O", "O", "O", "O", "O", "O", "O", "O", "Ga", "Ga", "Ga", "Ga", "O", "O", "O", "O", "Ga", "Ga", "Ga", "Ga", "O", "O", "O", "O", "O", "O", "O", "O", "Ga", "Ga", "Ga", "Ga", "O", "O", "O", "O", "Ga", "Ga", "Ga", "Ga", "O", "O", "O", "O", "O", "O", "O", "O", "Ga", "Ga", "Ga", "Ga", "O", "O", "O", "O", "Ga", "Ga", "Ga", "Ga", "O", "O", "O", "O", "O", "O", "O", "O", "Ga", "Ga", "Ga", "Ga", "Ga", "O", "O", "Ga", "O", "O", "Ga", "Ga", "O", "O", "O", "O", "O", "O", "O", "Hf", "Hf", "O", "Hf", "Hf", "Hf", "O", "Hf", "Hf", "Hf", "Si", "Si", "Si", "Hf", "Hf", "Hf", "Hf", "Hf", "Si", "Si", "Si", "Hf", "Hf", "Hf", "Hf", "Hf", "Hf", "Si", "Si", "Si", "Hf", "Hf", "Hf", "Hf", "Hf", "Hf", "Si", "Si", "Si", "Hf", "Hf", "Hf"], "cartesian_positions_angstrom": [[-7.849, 1.734, -14.692], [-4.906, 6.072, -14.607], [-2.315, 2.424, -14.578], [-6.907, 4.268, -14.474], [-9.877, 0.026, -14.411], [-0.357, 0.629, -14.23], [-4.851, 2.639, -13.852], [-9.466, 4.392, -13.789], [-12.402, 3.719, -13.595], [-4.357, 0.827, -13.014], [-12.102, 1.688, -12.607], [-2.942, 4.881, -12.353], [-10.164, 1.551, -12.307], [-5.999, -0.026, -12.196], [-10.61, 3.673, -12.105], [-4.493, 3.674, -11.98], [-7.891, 4.189, -11.84], [-1.283, 3.964, -11.745], [-10.493, 0.19, -10.756], [-7.459, 0.285, -10.679], [-1.496, -0.032, -10.731], [-4.685, 0.078, -10.563], [-7.628, 3.446, -10.212], [-9.166, 2.37, -10.178], [-10.664, 3.516, -10.228], [-4.553, 3.282, -10.147], [-1.452, 3.236, -10.062], [-6.124, 2.424, -9.91], [-3.014, 2.29, -9.919], [-12.05, 2.33, -9.846], [-12.069, 0.399, -9.612], [-3.047, 0.381, -9.617], [-9.028, 0.477, -9.547], [-6.083, 0.521, -9.33], [-10.593, 4.726, -8.868], [-4.546, 4.656, -8.861], [-1.468, 4.664, -8.841], [-7.635, 4.658, -8.762], [-1.504, 0.604, -8.163], [-10.602, 0.603, -8.132], [-7.614, 0.652, -8.072], [-4.561, 0.623, -8.049], [-3.027, 4.87, -7.443], [-6.077, 4.847, -7.422], [-12.156, 4.865, -7.417], [-9.108, 4.837, -7.408], [-9.134, 2.922, -7.162], [-3.017, 2.948, -7.13], [-6.064, 2.942, -7.098], [-12.157, 2.945, -7.111], [-1.513, 1.921, -6.829], [-10.65, 1.932, -6.824], [-4.534, 1.974, -6.775], [-7.601, 1.992, -6.776], [-1.519, 5.223, -6.263], [-10.629, 5.186, -6.272], [-7.6, 5.198, -6.251], [-4.549, 5.19, -6.273], [-10.631, 1.498, -5.036], [-7.598, 1.499, -5.021], [-4.554, 1.494, -5.015], [-1.521, 1.494, -5.038], [-1.519, 4.751, -4.484], [-10.634, 4.751, -4.484], [-7.596, 4.751, -4.484], [-4.557, 4.751, -4.484], [-12.153, 3.757, -4.196], [-9.115, 3.757, -4.196], [-6.076, 3.757, -4.196], [-3.038, 3.757, -4.196], [-12.153, 1.848, -3.866], [-9.115, 1.848, -3.866], [-6.076, 1.848, -3.866], [-3.038, 1.848, -3.866], [-1.519, 6.085, -3.178], [-10.634, 6.085, -3.178], [-7.596, 6.085, -3.178], [-4.557, 6.085, -3.178], [-10.634, 2.013, -2.462], [-7.596, 2.013, -2.462], [-4.557, 2.013, -2.462], [-1.519, 2.013, -2.462], [-10.634, 0.123, -1.775], [-7.596, 0.123, -1.775], [-4.557, 0.123, -1.775], [-1.519, 0.123, -1.775], [-12.153, 4.341, -1.445], [-9.115, 4.341, -1.445], [-6.076, 4.341, -1.445], [-3.038, 4.341, -1.445], [-10.634, 3.348, -1.156], [-7.596, 3.348, -1.156], [-4.557, 3.348, -1.156], [-1.519, 3.348, -1.156], [-12.153, 0.476, -0.616], [-9.115, 0.476, -0.616], [-6.076, 0.476, -0.616], [-3.038, 0.476, -0.616], [-10.634, 2.88, 0.616], [-7.596, 2.88, 0.616], [-4.557, 2.88, 0.616], [-1.519, 2.88, 0.616], [-12.153, 0.008, 1.156], [-9.115, 0.008, 1.156], [-6.076, 0.008, 1.156], [-3.038, 0.008, 1.156], [-12.153, 5.143, 1.445], [-9.115, 5.143, 1.445], [-6.076, 5.143, 1.445], [-3.038, 5.143, 1.445], [-12.153, 3.233, 1.775], [-9.115, 3.233, 1.775], [-6.076, 3.233, 1.775], [-3.038, 3.233, 1.775], [-12.153, 1.343, 2.462], [-9.115, 1.343, 2.462], [-6.076, 1.343, 2.462], [-3.038, 1.343, 2.462], [-10.634, 3.399, 3.178], [-7.596, 3.399, 3.178], [-4.557, 3.399, 3.178], [-1.519, 3.399, 3.178], [-10.634, 1.509, 3.866], [-7.596, 1.509, 3.866], [-4.557, 1.509, 3.866], [-1.519, 1.509, 3.866], [-12.153, 5.727, 4.196], [-9.115, 5.727, 4.196], [-6.076, 5.727, 4.196], [-3.038, 5.727, 4.196], [-10.634, 4.734, 4.484], [-7.596, 4.734, 4.484], [-4.557, 4.734, 4.484], [-1.519, 4.734, 4.484], [-12.156, 1.852, 5.043], [-9.117, 1.85, 5.034], [-6.074, 1.889, 5.012], [-3.034, 1.864, 5.031], [-10.652, 4.316, 6.278], [-7.604, 4.262, 6.251], [-4.554, 4.278, 6.262], [-1.499, 4.309, 6.281], [-6.067, 1.447, 6.777], [-9.108, 1.373, 6.806], [-3.04, 1.433, 6.813], [-12.17, 1.411, 6.824], [-4.566, 0.424, 7.091], [-7.563, 0.419, 7.094], [-1.534, 0.418, 7.17], [-10.644, 0.439, 7.184], [-6.084, 4.628, 7.381], [-9.129, 4.637, 7.404], [-3.016, 4.613, 7.421], [-12.147, 4.652, 7.484], [-9.122, 2.748, 8.075], [-3.056, 2.771, 8.109], [-12.132, 2.737, 8.148], [-6.098, 2.75, 8.126], [-7.579, 4.794, 8.792], [-4.582, 4.845, 8.83], [-1.476, 4.8, 8.899], [-10.615, 4.812, 8.886], [-10.599, 2.847, 9.411], [-4.52, 2.981, 9.488], [-7.665, 2.899, 9.525], [-1.383, 3.004, 9.777], [-6.147, 0.195, 9.799], [-4.552, 1.103, 9.771], [-7.757, 1.015, 9.788], [-3.012, 0.169, 9.992], [-1.43, 1.066, 10.003], [-10.534, 0.965, 10.114], [-13.594, 6.14, 10.227], [-10.603, 5.986, 10.41], [-3.051, 3.315, 10.713], [-9.143, 3.276, 10.684], [-11.918, 3.148, 10.798], [-6.094, 3.082, 10.759], [-7.764, 6.005, 11.604], [-4.719, 5.69, 11.748], [-1.396, 5.236, 11.823], [-6.511, 4.522, 12.168], [-10.406, 3.236, 12.316], [-10.668, 5.282, 12.221], [-3.213, 4.449, 12.421], [-5.87, 1.563, 12.794], [-12.671, 5.12, 13.758], [-1.229, 0.071, 13.775], [-3.291, 0.674, 13.994], [-7.891, 2.913, 14.231], [-9.593, 5.781, 14.15], [-10.062, 1.415, 14.27], [-2.474, 3.216, 14.523], [-7.028, 5.432, 14.569], [-12.546, 1.731, 14.654], [-5.046, 3.636, 14.845], [-2.926, 5.458, 16.035], [-5.98, 1.373, 16.131], [-10.48, 3.542, 15.961], [-0.936, 3.757, 16.389], [-5.502, 5.772, 16.498], [-8.567, 1.643, 16.431], [-3.032, 2.14, 16.892], [-7.628, 4.172, 16.895], [-10.671, 0.113, 16.685], [-0.405, 1.667, 18.142], [-4.974, 3.675, 18.228], [-9.521, 5.732, 18.191], [-11.624, 4.173, 18.438], [-2.497, 0.047, 18.51], [-7.071, 2.074, 18.586], [-2.032, 4.476, 18.874], [-5.089, 0.358, 18.952], [-9.674, 2.422, 18.747], [-10.572, 0.145, 20.122], [-2.995, 2.173, 20.198], [-7.552, 4.146, 20.255], [-10.114, 4.472, 20.531], [-1.006, 0.482, 20.616], [-5.588, 2.426, 20.691], [-12.251, 3.018, 20.94], [-4.66, 4.979, 20.91], [-7.727, 0.869, 21.058]]}}], "notes_on_the_results": {"notes": ["in cells 1 and 2 one or more of the contact's atoms have at least four O neighbours, as in their oxide, which the mixed layer's thickness can miss; the barrier is that of this reacted interface", "in cells 1 and 2 the two interfaces together hold much more O than the semiconductor's formula gives, as the search could add and remove atoms; a real contact with less O to draw on could have another barrier", "at electron barriers under 0.31 eV the Fermi level is inside r²SCAN's own conduction band, whose electrons may hold the barrier up", "in 1 of its 2 cells the two crystals have mixed, so the interface isn't abrupt: the barrier there is that of the mixed layer found, and not of the contact's own crystal and face, and the interface energy includes the heat of that reaction, as far as this thin cell and short search let it go", "the search could add or remove atoms at the chemical potentials given, as if from a reservoir, and the interface energy includes what that gained; had the two crystals been their only source, with pure elements left over, the same cells would give 0.47 J/m², or less if those elements reacted in turn", "the valence edge is the highest level on the k-mesh, without spin–orbit coupling, so the gap and the hole barrier may be a little over this method's converged values"]}, "run_times": ["structure search with the learned potential PET-MAD, 2 runs (223 to 228 atoms): 1,043 to 1,321 s each on 16 vCPUs (AMD EPYC).", "r²SCAN relaxation, 2 runs (223 to 228 atoms): 329 to 577 s each on 16 vCPUs (AMD EPYC, Intel Xeon).", "r²SCAN single point (228 atoms): 2,632 s on 16 vCPUs (Intel Xeon).", "r²SCAN single point (223 atoms): 210 s on 16 vCPUs (AMD EPYC)."]}